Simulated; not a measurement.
{"formula": "Ti2VTe4", "space_group": "Cm", "property": "refractive index and optical absorption", "method": {"name": "r²SCAN by independent particles, moved to HSE06's gap, without excitons, local fields, phonons or spin–orbit coupling", "program": "dft", "known_error": "In our test on PbTe, whose gap spin–orbit coupling nearly closes, this method falsely made it a solar cell of 28% efficiency."}, "notes": ["Spin–orbit coupling, which is left out, may change the gap and this spectrum.", "HSE06 can open a false gap in a magnetic chalcogenide, pnictide or intermetallic compound of V, Cr, Fe, Co or Ni that is really a metal, or make a real gap far too wide: in one of our tests three times the measured one.", "The onsets share the error of HSE06's gap. In our tests on 44 magnetic insulators of 3d metals, HSE06 missed the measured gap, mostly an edge of absorption, by 0.7 eV on average, and was usually too wide.", "The remaining notes are on the crystal's structure and ground state.", "r²SCAN can choose the wrong magnetic order, or give one to a crystal that really has none."], "caution": "Some of these results are doubtful; see the notes after them.", "structure": {"cell": {"a": 14.439, "b": 3.96, "c": 7.018, "beta": 118.48}, "sites": [["Ti", "2a", 0, 0, 0], ["Ti", "2a", 0.2417, 0, 0.2805], ["V", "2a", 0.496, 0, 0.5645], ["Te", "2a", 0.1318, 0, 0.8289], ["Te", "2a", 0.3627, 0, 0.7421], ["Te", "2a", 0.612, 0, 0.323], ["Te", "2a", 0.8785, 0, 0.2499]], "relaxed_in": "r²SCAN", "starting_structure": "a calculated one from the Materials Project"}, "values": {"refractive_index_at_long_wavelengths": 4.73, "electronic_permittivity": 22.3, "refractive_index_at_589_nm": 3.07, "refractive_index_at_589_nm_by_polarisation": {"at 56° from c": 2.96, "at 35° from b": 2.99, "at 45° from a": 3.27}, "birefringence_at_long_wavelengths": 0.742, "birefringence_at_589_nm": 0.306, "abbe_number": null, "onset_of_direct_absorption_at_1_per_μm_eV": 0.66, "onset_above_band_gap_eV": 0.21, "onset_of_direct_absorption_at_10_per_μm_eV": 0.77, "direct_absorption_at_589_nm_per_μm": 36, "efficiency_of_an_ideal_solar_cell_0.5_μm_thick_by_direct_absorption_percent": 11.1}, "ground_state": {"method": "r²SCAN", "program": "dft", "energy_above_hull_meV_per_atom": 28, "magnetic_order": "antiferromagnetic", "kind_of_order_is_decided_in_this_method": false}, "notes_on_the_results": {"notes": ["Spin–orbit coupling takes much of r²SCAN's gap, so this spectrum, which lacks it, may be far from the real one.", "Every transition is moved up by 0.46 eV, which makes the least direct gap 0.62 eV, as in HSE06. The band gap in HSE06 is 0.45 eV, and without phonons nothing is absorbed between the two.", "The transition across r²SCAN's least direct gap is weak: its Kane energy 2|p|²/m is 0.26 eV, as a mean over polarisations. No transition at that point up to 3.0 eV higher has a mean Kane energy of 1 eV.", "The polarisations' onsets lie close together: their spread, from where one reaches 1 per μm to where all do, is 0.07 eV.", "Up to 8 eV, the mean ε₂, smoothed by 0.1 eV, has a peak of 22 at 0.9 eV.", "Light of 589 nm lies above the direct gap, so the index there is the real part of a complex one, which we haven't tested and which can change fast with the wavelength. The mean index rises by 0.0755 from 656 to 486 nm, for an Abbe number of 27.4, which doesn't count, since the crystal absorbs at or near those wavelengths.", "Sunlight (AM1.5G) offers 66.8 mA/cm² above the band gap of 0.45 eV, of which a film 500 nm thick on a mirror, with no reflection at its front, absorbs 61.1 by direct transitions. With only the radiative loss of a perfect absorber with that gap, a film's efficiency would be 11.1%. That is as uncertain as the absorption near the edge.", "The shift exceeds the gap that it corrects, so the strength of the absorption near the edge is uncertain. Where that absorption is strong, the index is uncertain too, even at long wavelengths. In a magnet one shift for all transitions is crude, and those within an ion's own shell, which colour many such crystals, are missing. Its magnetic order, with its orbitals, has less symmetry than the given structure, and so adds to any difference between polarisations. Domains, or warmth, would average that part out. If p, d or f levels of Te form a band edge, spin–orbit coupling mixes them, which can brighten a weak or forbidden transition, though not one that parity forbids.", "The remaining notes are on the crystal's structure and ground state.", "The crystal lies 28 meV per atom above another structure of this formula, one from the Materials Project in space group C2/m.", "The magnetic order is undecided, since the lowest states are too close to rank with confidence.", "In its magnetic order, a distortion strains the crystal by up to 0.4% and shifts atoms by up to 0.02 Å, which is averaged out in the structure that is given.", "Calculated moments can open a gap as narrow as this crystal's in one that is really a metal, as r²SCAN's do in TaSe₂, though a real gap may also be wider."]}, "run_times": {"this_property": ["HSE06 single point with band energies, 3 runs (14 atoms, 3×3×3 k-mesh, spin-polarised): from 1.8 min (bands at 7 k-points) to 3.0 min (bands at 10 k-points) on 16 vCPUs (AMD EPYC), summing to 7.2 min.", "PBEsol+U single point, 6 runs (14 atoms, 8 k-points, spin-polarised): 23 to 46 s each on 4 vCPUs (Intel Xeon), summing to 3.1 min.", "PBEsol+U search for the lowest filling of the orbitals (14 atoms, 8 k-points, spin-polarised, light settings): 6.4 min on 4 vCPUs (Intel Xeon).", "r²SCAN single point with independent-particle optics (14 atoms, 280 k-points, 196 bands, k·p interpolation between the k-points, spin-polarised): 4.3 min on 16 vCPUs (AMD EPYC).", "r²SCAN single point with independent-particle optics (14 atoms, 280 k-points, 1 k-point for the optics, 48 empty bands, spin-polarised): 8.2 min on 16 vCPUs (Intel Xeon).", "Together these used 5.9 vCPU-hours."]}}